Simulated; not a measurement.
{"step": "Si2H6* → 2 SiH3*", "covered_by": "Si*, 10 in the cell, or 9.9 a nm²", "face": "Rh(111)", "about": "Part of a network of reactions for the thermal atomic layer deposition of Rh on itself. The slab was cut from the crystal at rev-vdW-DF2's lattice (a = 3.811 Å), and is 6.6 Å thick, with its lowest 50% of atoms held. In rev-vdW-DF2's tests of this slab with Cl, CO and an adatom, a finer k-mesh than the energies' moved an energy of adsorption by up to 0.01 eV (0.6%), a wider cell (where the site was the same) by 0.04 eV (2.1%), and more held layers by 0.06 eV (3.0%), where the percentages are of those energies' mean size. The clean slab has no moment in rev-vdW-DF2, but r²SCAN+rVV10 has a magnetic state that is 3 meV an atom lower, which isn't used.", "method": "Plane-wave PAW DFT in our DFT code. rev-vdW-DF2 made the structures and vibrations, from starts that learned potentials proposed, and r²SCAN+rVV10, optB88-vdW and RPBE are single points on those structures. optB88-vdW is close kin to rev-vdW-DF2, so their agreement shows little. RPBE has no dispersion, so it binds large fragments too weakly, to the slab and to each other. A star marks what is adsorbed. Energies are electronic, with no zero-point energy unless they say so. PET-MAD ran with D3 dispersion. The slab is Rh64, with its lowest 32 atoms held, in a cell of 1.01 nm² by 27.5 Å, with a dipole correction. Its k-mesh is 2×2 shifted for structures and 3×3 shifted for energies, which are extrapolated from a Gaussian smearing of 0.2 eV. Each energy had a search for lower electronic states. rev-vdW-DF2's also tested for a magnet, and the other methods have spin only where it found one. In a bond or a structure the slab's atoms are marked (s) and the layer's (l), and z is from the slab's highest atom under the layer alone. Atoms count as bonded within 1.22 times the sum of their covalent radii plus 0.1 Å, and hollows of different stacking aren't told apart. Wavenumbers are with the slab held still, so by the reduced mass the stretch of a bond to one of its atoms is too low, by up to about half where that atom is much the lighter. The layer is held still too, so the stretch of a heavy atom's bond to one of its light atoms can be several times too low. The layer serves as the surface. Its atoms stay near their places in the lowest arrangement found in which all touch the slab, and none of the slab's moves by over about 1.8 Å. Each energy is taken against that layer alone. Whatever the equation names is added to the whole layer. Whether such a layer would form, or last at a process's temperature, isn't tested here. Each reactant and product is at its lowest found, in a cell of its own with the whole layer. But Si2H6* was sought by landing the free molecule, so a lower form may lie behind a barrier. A path may pass through such a form, and the values still count from the given one.", "the_layer_alone_in_rev-vdW-DF2": {"copies_by_their_bonds": {"Si to 3 Rh": 10}, "contacts_of_bonding_length_between_copies": {"Si–Si": 10}}, "search": "The learned potential PET-MAD began 18 scans and 40 guesses with the bonds half made, and refined the lowest. DFT tried 3 of its lowest paths, and a lower one may exist. Moves between sites are taken to be faster than the step.", "known_errors": ["Against 15 barriers of small molecules on Ru, Rh, Ir and NiAl, derived from measurements (three are those of functionals that match molecular beams, one of them RPBE), the mean absolute error was 0.41 eV (46% of the mean size) in rev-vdW-DF2, 0.50 (55%) in r²SCAN+rVV10, 0.35 (39%) in optB88-vdW and 0.16 (18%) in RPBE. On average rev-vdW-DF2 put the 7 from the gas 0.56 eV (77%) too low, the 5 splittings on the surface 0.29 eV (31%) too low and the 3 recombinations 0.28 eV (22%) too high. In rev-vdW-DF2, 29 differences between them of over 0.2 eV (0.87 on average) were 58% off, and 86% had the right sign. So rev-vdW-DF2 missed our pass mark (0.2 eV and 25%, with differences under 50% off and 85% right in sign). RPBE met it. Trends between faces are barely tested. No measured case had a halogen, a precursor or a large ligand, or was on Mo or a silicide.", "That check is of clean faces. Among spectators only two values were checked, water's binding among O on Ru and CO's barrier to burning among O on Rh (with 0.44 of a layer, against the measured 0.5), and the mean absolute error was 0.18 eV (20% of the mean size) in rev-vdW-DF2, 0.33 (37%) in r²SCAN+rVV10, 0.18 (21%) in optB88-vdW and 0.27 (30%) in RPBE. These are too few for a pass.", "A lower arrangement may exist. A fragment that is no step's reactant has seldom had such a start.", "Of 161 random states and tops on covered faces, a search twice as long from another seed found one lower by over 0.1 eV for 29 (18%), by 1.12 eV at most, and only a higher one for 25. It found one for 1 of the 2 that had none.", "In 14 random cases with no spin in the narrower cells, VASP's r²SCAN+rVV10 gave the saddles' heights over their two ends within 0.008 eV of this program's on average (1.0% of their mean size), and 0.04 eV at worst."], "outcome": "The top is a saddle that was converged on DFT's forces, with a negative curvature along its mode. DFT relaxations from its two sides gave the structures before and after it. Those could stop at 0.05 eV/Å, so either may be a shelf and no true minimum.", "top_above_the_reactants_eV": {"covered": {"rev-vdW-DF2": 0.51, "r²SCAN+rVV10": 0.4, "optB88-vdW": 0.64, "RPBE": 0.71, "range": "0.31 eV, 55% of their mean size (0.24 eV without RPBE)"}}, "top_above_the_free_molecule_eV": {"covered": {"rev-vdW-DF2": 0.14, "r²SCAN+rVV10": 0.0, "optB88-vdW": 0.18, "RPBE": 0.93, "range": "0.93 eV, 298% of their mean size (0.18 eV without RPBE)", "signs": "too near zero to tell"}}, "top_above_the_products_eV": {"covered": {"rev-vdW-DF2": 1.83, "r²SCAN+rVV10": 2.02, "optB88-vdW": 1.88, "RPBE": 1.88, "range": "0.19 eV, 10% of their mean size (0.19 eV without RPBE)"}}, "reaction_energy_eV": {"covered": {"rev-vdW-DF2": -1.31, "r²SCAN+rVV10": -1.63, "optB88-vdW": -1.24, "RPBE": -1.18, "range": "0.45 eV, 34% of their mean size (0.39 eV without RPBE)", "signs": "agree"}}, "rates": {"about": "By transition-state theory, at kT/h over the highest in free energy of the top and the two sides, with no tunnelling, diffusion or count of equivalent paths. Where two fragments meet, a constant is per site, and is to be multiplied by both coverages. The adsorbate's atoms vibrate harmonically on a rigid slab, with imaginary modes and those under 50 cm⁻¹ raised to that, which understates the entropy of what is loosely bound. They leave out the layer's own vibrations and the entropy of its arrangements.", "°C": [200, 300, 400], "forward": {"rev-vdW-DF2_zero_point_change_to_the_top_eV": -0.02, "rev-vdW-DF2_prefactor_over_the_top_at_300_°C_per_s": "1.9e+11", "log10_rate_constant_per_s": {"rev-vdW-DF2": [6.1, 7.0, 7.6], "r²SCAN+rVV10": [7.3, 8.0, 8.5], "optB88-vdW": [4.8, 5.9, 6.7], "RPBE": [4.0, 5.3, 6.2], "range": [3.3, 2.7, 2.3], "range_without_RPBE": [2.5, 2.1, 1.8]}}, "backward": {"rev-vdW-DF2_zero_point_change_to_the_top_eV": -0.03, "rev-vdW-DF2_prefactor_over_the_top_at_300_°C_per_s": "1.5e+12", "log10_rate_constant_per_s": {"rev-vdW-DF2": [-7.0, -3.6, -1.3], "r²SCAN+rVV10": [-9.1, -5.4, -2.7], "optB88-vdW": [-7.5, -4.0, -1.6], "RPBE": [-7.6, -4.1, -1.7], "range": [2.1, 1.8, 1.4], "range_without_RPBE": [2.1, 1.8, 1.4]}}, "from_the_gas": {"about": "Of an ideal gas that is trapped at every collision, and then either leaves or takes this step, on 15 sites a nm².", "collisions_per_site_and_s_at_10_Pa": [10000.0, 9300.0, 8600.0], "log10_chance_per_collision": {"rev-vdW-DF2": [-5.4, -5.0, -4.7], "r²SCAN+rVV10": [-4.0, -3.8, -3.7], "optB88-vdW": [-5.8, -5.3, -5.0], "RPBE": [-13.8, -12.0, -10.6], "range": [9.8, 8.2, 6.9], "range_without_RPBE": [1.8, 1.5, 1.3]}}}, "in_rev-vdW-DF2": {"apart": {"Si2H6*": "no bond to the slab", "SiH3*": "Si to 1 Si"}, "along_the_path": {"before": {"eV_against_the_top_on_the_structures_mesh": -0.5, "parting_Si1–Si5_Å": 2.35, "bonded": "no bond to the slab"}, "top": {"eV_against_the_top_on_the_structures_mesh": 0.0, "parting_Si1–Si5_Å": 2.49, "bonded": "Si to 1 Si (×2)"}, "after": {"eV_against_the_top_on_the_structures_mesh": -1.57, "parting_Si1–Si5_Å": 3.77, "bonded": "Si to 1 Si (×2)"}}, "at_the_top": {"bonds_to_the_slab_Å": {"Si1–Si(l)": [2.79], "Si5–Si(l)": [2.62]}, "own_bonds_Å": {"Si1–H2": 1.52, "Si1–H3": 1.49, "Si1–H4": 1.5, "Si1–Si5": 2.49, "Si5–H6": 1.52, "Si5–H7": 1.5, "Si5–H8": 1.49}, "bader_charge_e": 0.05, "bader_charges_e": {"Si1": 1.91, "H2": -0.62, "H3": -0.63, "H4": -0.64, "Si5": 1.9, "H6": -0.6, "H7": -0.63, "H8": -0.63}, "work_function_eV": {"the_layer_alone": 5.16, "with_it": 4.98}, "wavenumbers_cm-1": "211i 58 73 89 144 231 250 311 411 432 480 497 783 812 866 874 916 931 1999 2020 2061 2109 2148 2157", "structure_Å": "Si1 0.00 0.00 4.13; H2 -0.72 0.75 5.23; H3 0.71 -1.12 4.80; H4 -1.09 -0.43 3.20; Si5 1.21 2.18 4.12; H6 1.89 1.44 5.27; H7 2.37 2.67 3.30; H8 0.45 3.29 4.76; Si(l) 1.50 -0.30 1.79; Si(l) 0.09 2.27 1.76"}}, "notes": ["Si2H6* is taken as it lands from the gas, with no full bond from its Si to the slab. A form with one may be much lower, and may be the one in which it lands on another face.", "In RPBE the reactant lies above the free molecule at this structure, so barriers and rates from that state mean little there."], "run_times": ["a search for a fragment's layers with the learned potential PET-MAD (84 atoms): 1,274 s on 16 vCPUs (AMD EPYC).", "anneals by molecular dynamics, and relaxations with a learned potential, and not DFT (74 atoms): 108 s on one shared H100.", "relaxations with a learned potential, and not DFT (74 atoms): 1 s on one shared H100.", "rev-vdW-DF2 relaxation of a slab in our DFT code, 4 runs (74 atoms): 38 to 57 s each on 16 vCPUs (AMD EPYC).", "rev-vdW-DF2 single point on a slab in our DFT code, with a search for lower electronic states, 4 runs (74 to 82 atoms): 79 to 472 s each on 16 vCPUs (AMD EPYC, Intel Xeon).", "a search for a fragment's poses with the learned potential PET-MAD (82 atoms): 377 s on 16 vCPUs (AMD EPYC).", "a search for a step's saddles with the learned potential PET-MAD (82 atoms): 1,793 s on 16 vCPUs (AMD EPYC).", "rev-vdW-DF2 search for a saddle and its ends in our DFT code, with the learned potential PET-MAD choosing the steps (82 atoms): 3,007 s on 16 vCPUs (Intel Xeon).", "r²SCAN+rVV10 single point on a slab in our DFT code, with a search for lower electronic states, 2 runs (74 to 82 atoms): 180 to 537 s each on 16 vCPUs (AMD EPYC, Intel Xeon).", "optB88-vdW single point on a slab in our DFT code, with a search for lower electronic states, 2 runs (74 to 82 atoms): 60 to 131 s each on 16 vCPUs (AMD EPYC, Intel Xeon).", "RPBE single point on a slab in our DFT code, with a search for lower electronic states, 2 runs (74 to 82 atoms): 51 to 87 s each on 16 vCPUs (AMD EPYC, Intel Xeon).", "rev-vdW-DF2 force constants of an adsorbate by finite differences in our DFT code, 2 runs (82 atoms): 319 to 374 s each on 16 vCPUs (AMD EPYC)."]}